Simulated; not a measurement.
{"series": "Core levels after a step on α-cristobalite SiO₂(101) with 4.9 single silanols per nm²: MnL₂ binds at O–H and loses L as HL", "what_changes": "the ligand L", "about": "These values are gathered from the members' own records, and the series may have further members that aren't given here. A pair of members is compared in the methods that have both. The methods disagree on it if two put it in opposite orders, each by more than any stated margin, and it's otherwise too close to tell if one is within that margin. Signs are counted likewise. A percentage is null where the mean size is within the margin. Agreement between methods doesn't show that they're right.", "quantities": [{"quantity": "Mn 2p3/2 binding energy from the clean face's vacuum level, in eV", "methods_and_checks": ["Plane-wave PAW DFT in VASP 6.6.1, as the difference of total energies with and without a core hole, corrected on a surface for the hole's periodic images. Each functional takes the same structure, which r²SCAN+rVV10 in our DFT code relaxed, mostly from a learned potential's proposal. Each element's binding energies are tied to one measured line, so the functionals' agreement on their size shows little, and it's their changes between members that test them. The runs have a frozen core, and on our test molecules r²SCAN's 2p shifts of Al, Si, P and S were on average 6 to 7% larger than all-electron PySCF's, by up to 0.6 eV, and some metals' were off by as large a share or more. A small shift whose initial- and final-state parts nearly cancel can be off by a larger one. A member with unlike atoms of an element gives the sort that its note names. Unless the quantity names an element, that atom can be of another element from one member to the next, as the one that binds comes first. Outside metals each face has its own zero, its vacuum level, so a change of binding energy between faces includes that of their potentials, and spectra wouldn't show it as it stands. Members can differ in their site and coverage, and their own records have the known errors."], "members": [{"member": "Cp", "note": "2p3/2 of Mn in C5H5Mn, bonded to 5 C, and to 2 O of the surface; its own record has a doubt; its sort is unchecked against measurements. Its energy was slow to settle, probably as electrons drifted into a level that the hole pulls down, so every functional's value may include some or all of that transfer.", "HSE06": 646.57, "PBEsol": 646.23}, {"member": "EtCp", "note": "2p3/2 of Mn in C7H9Mn, bonded to 5 C, and to 2 O of the surface; its own record has a doubt; its sort is unchecked against measurements. Its energy was slow to settle, probably as electrons drifted into a level that the hole pulls down, so every functional's value may include some or all of that transfer.", "HSE06": 646.36, "PBEsol": 646.04}]}, {"quantity": "C 1s binding energy from the clean face's vacuum level, in eV", "methods_and_checks": ["Plane-wave PAW DFT in VASP 6.6.1, as the difference of total energies with and without a core hole, corrected on a surface for the hole's periodic images. Each functional takes the same structure, which r²SCAN+rVV10 in our DFT code relaxed, mostly from a learned potential's proposal. Each element's binding energies are tied to one measured line, so the functionals' agreement on their size shows little, and it's their changes between members that test them. The runs have a frozen core, and on our test molecules r²SCAN's 2p shifts of Al, Si, P and S were on average 6 to 7% larger than all-electron PySCF's, by up to 0.6 eV, and some metals' were off by as large a share or more. A small shift whose initial- and final-state parts nearly cancel can be off by a larger one. A member with unlike atoms of an element gives the sort that its note names. Unless the quantity names an element, that atom can be of another element from one member to the next, as the one that binds comes first. Outside metals each face has its own zero, its vacuum level, so a change of binding energy between faces includes that of their potentials, and spectra wouldn't show it as it stands. Members can differ in their site and coverage, and their own records have the known errors."], "members": [{"member": "Cp", "note": "1s of C in C5H5Mn, bonded to H, 2 C and Mn; its sort is unchecked against measurements", "r²SCAN": 289.71, "HSE06": 289.76, "PBEsol": 289.84}, {"member": "EtCp", "note": "1s of C in C7H9Mn, bonded to H, 2 C and Mn; its own record has a doubt; its sort is unchecked against measurements", "r²SCAN": 289.38, "HSE06": 289.43, "PBEsol": 289.53}], "agreement": {"margin": 0.1, "all methods": {"on_each_member's_sign": {"agree": 2, "disagree": 0}, "on_each_pair's_order": {"agree": 1, "disagree": 0}}, "HSE06 against r²SCAN": {"on_each_member's_sign": {"agree": 2, "disagree": 0}, "on_each_pair's_order": {"agree": 1, "disagree": 0}, "mean_difference": 0.05, "mean_absolute_difference_as_percent_of_the_mean_size": 0.0, "mean_absolute_difference_in_changes_between_members_as_percent_of_their_mean_size": 0.0}, "PBEsol against r²SCAN": {"on_each_member's_sign": {"agree": 2, "disagree": 0}, "on_each_pair's_order": {"agree": 1, "disagree": 0}, "mean_difference": 0.14, "mean_absolute_difference_as_percent_of_the_mean_size": 0.0, "mean_absolute_difference_in_changes_between_members_as_percent_of_their_mean_size": 6.1}}}, {"quantity": "shift from the substrate's own line, of a surface atom that the species has changed, in eV", "methods_and_checks": ["Plane-wave PAW DFT in VASP 6.6.1, as the difference of total energies with and without a core hole, corrected on a surface for the hole's periodic images. Each functional takes the same structure, which r²SCAN+rVV10 in our DFT code relaxed, mostly from a learned potential's proposal. Each element's binding energies are tied to one measured line, so the functionals' agreement on their size shows little, and it's their changes between members that test them. The runs have a frozen core, and on our test molecules r²SCAN's 2p shifts of Al, Si, P and S were on average 6 to 7% larger than all-electron PySCF's, by up to 0.6 eV, and some metals' were off by as large a share or more. A small shift whose initial- and final-state parts nearly cancel can be off by a larger one. A member with unlike atoms of an element gives the sort that its note names. Unless the quantity names an element, that atom can be of another element from one member to the next, as the one that binds comes first. Outside metals each face has its own zero, its vacuum level, so a change of binding energy between faces includes that of their potentials, and spectra wouldn't show it as it stands. Members can differ in their site and coverage, and their own records have the known errors."], "members": [{"member": "Cp", "note": "1s of surface O bonded to Si, and to Mn of the species; its sort is unchecked against measurements", "r²SCAN": -1.77, "HSE06": -1.79, "PBEsol": -1.63}, {"member": "EtCp", "note": "1s of surface O bonded to Si, and to Mn of the species; its own record has a doubt; its sort is unchecked against measurements", "r²SCAN": -1.79, "HSE06": -1.81, "PBEsol": -1.66}], "agreement": {"margin": 0.1, "all methods": {"on_each_member's_sign": {"agree": 2, "disagree": 0}, "on_each_pair's_order": {"agree": 0, "disagree": 0, "too_close_to_tell": 1}}, "HSE06 against r²SCAN": {"on_each_member's_sign": {"agree": 2, "disagree": 0}, "on_each_pair's_order": {"agree": 0, "disagree": 0, "too_close_to_tell": 1}, "mean_difference": -0.02, "mean_absolute_difference_as_percent_of_the_mean_size": 1.1, "mean_absolute_difference_in_changes_between_members_as_percent_of_their_mean_size": null}, "PBEsol against r²SCAN": {"on_each_member's_sign": {"agree": 2, "disagree": 0}, "on_each_pair's_order": {"agree": 0, "disagree": 0, "too_close_to_tell": 1}, "mean_difference": 0.135, "mean_absolute_difference_as_percent_of_the_mean_size": 7.6, "mean_absolute_difference_in_changes_between_members_as_percent_of_their_mean_size": null}}}]}